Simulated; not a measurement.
{"formula": "Pb2ZrTiO6", "space_group": "P4mm", "property": "point defect", "of": {"defect": "interstitial H"}, "method": {"name": "r²SCAN supercell at one k-point, searched from several starting structures in PBEsol, corrected for its size, and set against HSE06's band edges", "program": "VASP 6.6.1, with our DFT code for the band edges and the permittivity, and pydefect 0.10.1 for the correction", "known_error": "This sort of defect wasn't checked systematically, but donors' levels deeper than 0.1 eV were 0.4 eV from measured ones on average, and anion vacancies' 0.6 eV; formation energies were 0.5 eV off for Schottky and Frenkel pairs, nearly all in halides, and a like calculation of neutral oxygen vacancies was 0.8 eV off."}, "notes": ["Charges from +1 to −1 were calculated, in a supercell of 80 atoms whose images lie 11.3 Å apart. There, at one mean-value k-point, away from Γ, VASP relaxed twelve defect structures with PBEsol, and then, with r²SCAN, the best at each charge that the defect held. A relaxation stops, often at its first step in the second functional, once it is predicted to gain under 4 meV more in the first or 8 meV in the second, and that gain is counted. One that runs out of steps may have up to 50 meV left. The size correction (after Kumagai and Oba) uses a static permittivity of 20 to 161 by axis.", "The remaining notes are on the crystal's structure and ground state.", "The gap in r²SCAN is typically 20 to 30% too narrow, by our tests.", "With spin–orbit coupling a gap in r²SCAN is usually too narrow, so it needn't be nearer the real one than the gap without."], "caution": "Some of these results are doubtful; see the notes after them.", "values": {"host_band_gap_eV": 3.47, "stable_charges": [1, 0, -1], "transition_levels": [{"charges": "+1/0", "above_valence_band_eV": 2.85, "below_conduction_band_eV": 0.63, "kind": "electron localised at the defect"}, {"charges": "0/-1", "above_valence_band_eV": null, "below_conduction_band_eV": null}], "formation_energy_with_fermi_level_at_valence_band_top_eV": {"+1": -1.25, "0": 1.6, "-1": 4.95}, "formation_energy_with_fermi_level_in_mid_gap_eV": 0.49, "growth_for_these_energies": {"favours_the_defect": "most", "chemical_potentials_from_elements_at_0_K_eV": {"H": -0.71}, "in_equilibrium_with": ["H₂ gas at 1000 K and 1 bar"]}, "unpaired_electrons": {"+1": 0, "0": 1, "-1": 0}, "capture_of_a_carrier": {"charge_before": 0, "captures": "hole", "zero_phonon_line_eV": 2.85, "relaxation_energy_eV": 0.8, "mean_phonon_energy_meV": 83, "huang_rhys_factor": 9.6, "classical_barrier_to_nonradiative_capture_eV": 1.32, "emission_peak_if_radiative_eV": 2.05, "emission_width_at_300_K_eV": 0.63}}, "structure": {"cell": {"a": 5.646, "c": 4.324}, "sites": [["Pb", "2c", 0.5, 0, 0], ["Zr", "1a", 0, 0, 0.4384], ["Ti", "1b", 0.5, 0.5, 0.4486], ["O", "1a", 0, 0, 0.8948], ["O", "1b", 0.5, 0.5, 0.8516], ["O", "4d", 0.2584, 0.2584, 0.3537]], "relaxed_in": "r²SCAN", "starting_structure": "a calculated one from the Materials Project"}, "ground_state": {"method": "r²SCAN", "program": "our DFT code", "energy_above_hull_meV_per_atom": 21, "magnetic_order": "none"}, "notes_on_the_results": {"notes": ["Aligned by the mean electrostatic potential, HSE06's valence-band top lies 0.41 eV below r²SCAN's, and its conduction-band bottom 0.27 eV above r²SCAN's, whose gap is 2.79 eV with the supercell's settings. These values leave out spin–orbit coupling, which narrows the ground state's gap by 0.18 eV. Unless it is said below, a deep level stays put while those edges move, so its depth changes by that edge's shift.", "At the level (+1/0) the electron is localised on a single Ti (one with 6 O neighbours). Its energy is taken from the orbital that it fills, in the distorted cell with that orbital empty, since r²SCAN would spread it out, and moves with the conduction-band bottom from r²SCAN to HSE06. The level (0/−1) isn't settled, since if the localised electron comes out too deep, it comes out too near the conduction band. The crossing (+1/−1) doesn't depend on that, and lies 3.10 eV above the valence-band top.", "At a charge of +1, it has 1 O at 0.97 Å. At a charge of −1, it has 1 Zr at 1.96 Å, 1 Pb at 1.98 Å and 2 O at 2.14 to 2.17 Å. At a charge of 0 the defect has the localised electron. 86% of its orbital is on one Ti. The Ti's 6 bonds to O, of 1.92 to 2.11 Å, lengthen by between 0.02 and 0.11 Å.", "At a charge of 0 the defect can capture a hole from the valence-band top, which frees 2.85 eV. The atoms then move, by 2.7 amu^½ Å in mass-weighted distance, and give 0.80 eV to phonons, so the emission peaks at 2.05 eV. Of that relaxation, 0.30 eV is the correction for the cell's size, mostly for the ions' polarisation beyond it. The motion and its forces are only those within the cell. By the forces that set off that motion, the phonons' mean energy is 83 meV, and so the Huang–Rhys factor is 9.6. That makes the band 0.61 eV wide at half its height in the cold, and 0.63 eV at 300 K. The two states' parabolas cross 1.3 eV up, which is the classical barrier to capture without light. Any error in HSE06's gap passes into these energies. Stiff modes rule the phonons' mean energy, so the Huang–Rhys factor is a lower bound. In our tests in GaN, this method's emission peaks were 0.15 to 0.9 eV too low.", "By this method an electron also traps itself in the perfect crystal, by 0.32 eV, so no more than the rest of its depth binds it to the defect.", "These numbers aren't settled, and are only for information. Counted from the valence-band top, the runs put the level (0/−1) at 3.35 eV.", "H₂ is taken as no richer than at 1000 K and 1 bar, and all else is at 0 K. Steam and hydrogen's other gaseous compounds are counted only as solids at 0 K, so in a crystal that hydrogen reduces easily the true formation energy is higher. With the Fermi level less than 1.25 eV above the valence-band top its energy is below zero, so it would form until it had pushed the Fermi level back.", "The charge 0 is stable by only 0.25 eV, which is within this method's error, so it may not be stable at all. Only its likeliest places were calculated, so a lower one may have been missed. Only the nearest neighbours are listed, so longer bonds may be left out. In such a compound of Pb and Ti, HSE06's gap may be too wide as well as too narrow, and the levels' depths err with it. The edges' error also passes into the formation energies of charged states, and of those with a shallow or localised carrier."]}, "run_times": {"this_property": ["Our DFT code, r²SCAN single point (10 atoms, 72 k-points): 4 s on 4 vCPUs (AMD EPYC 9R45).", "Our DFT code, HSE06 single point with band energies (10 atoms, 64 k-points, bands at 2 k-points): 24 s on 16 vCPUs (Intel Xeon 6975P-C).", "Our DFT code, r²SCAN single point with band energies (10 atoms, 175 k-points, bands at 4 k-points): 6 s on 4 vCPUs (AMD EPYC).", "Our DFT code, r²SCAN DFPT Γ-point phonons, permittivity and Born charges with their ground state (10 atoms, 72 k-points, further k-points of its own for the field's response): 61 s on 4 vCPUs (Intel Xeon 6975P-C).", "Our DFT code, r²SCAN DFPT Γ-point phonons with their ground state (10 atoms, 250 k-points): 62 s on 4 vCPUs (Intel Xeon 6975P-C).", "pydefect, finite-size charge corrections, 16 runs: 2 to 3 s each on 4 vCPUs (AMD EPYC), summing to 45 s.", "Its runs, timed or not, include those on the perfect crystal, and any on an element, but not those behind its hull of competing phases."]}}